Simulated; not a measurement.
{"formula": "CrMoSe4", "space_group": "P-6m2", "property": "magnetic moments under pressure", "method": {"name": "r²SCAN+rVV10, from cells of slightly less and more volume with the shape and atoms relaxed, at 0 K", "program": "dft", "known_error": "In our tests of r²SCAN on three strongly magnetic metals, the net moment's fall with pressure was within 12% of the measured one in two of them, but three times too small in YFe₂, and in 29 crystals whose d ln m/d ln V was 1 or more, another meta-GGA found no magnetic order in half, and typically differed by a factor of two in the rest."}, "notes": ["Its molecules, chains or layers are only weakly bound to one another, so the modulus, and any slope per GPa, is rough.", "The remaining notes are on the crystal's structure and ground state.", "r²SCAN+rVV10 can give a metal moments that are too large, or that the real one lacks, and can choose the wrong order."], "caution": "The crystal's structure or ground state is in some doubt; see the notes after the results.", "structure": {"cell": {"a": 3.309, "c": 13.032}, "sites": [["Cr", "1a", 0, 0, 0], ["Mo", "1b", 0, 0, 0.5], ["Se", "2h", "1/3", "2/3", 0.1202], ["Se", "2i", "2/3", "1/3", 0.373]], "relaxed_in": "r²SCAN+rVV10", "starting_structure": "a calculated one, made by putting other elements into a structure from the Materials Project or the Crystallography Open Database and relaxing it with the learned potential PET-OMat"}, "values": {"log_moment_slope_with_log_volume": 0.42, "hydrostatic_bulk_modulus_GPa": 31.5}, "ground_state": {"method": "r²SCAN+rVV10", "program": "dft", "energy_above_hull_meV_per_atom": 79, "magnetic_order": "antiferromagnetic"}, "notes_on_the_results": {"notes": ["With 2% less and more volume (steps of 0.02 in ln V), and the shape and atoms relaxed, in the same magnetic order, the pressure changes by +0.70 and −0.56 GPa, which is a bulk modulus of 31.5 GPa. Each 1% of volume changes a by 0.09% and c by 0.82%.", "The integral of the spin density's size, which is 0.47 μB per atom, changes by −0.90% when squeezed and by +0.78% when stretched, so d ln m/d ln V is 0.42.", "The remaining notes are on the crystal's structure and ground state.", "The crystal's relaxation moved far from the starting structure.", "The crystal's relaxation began in space group Amm2 with 6 atoms in the primitive cell, and ended within 0.03 Å of the higher symmetry of space group P-6m2.", "The ground state's bands, in r²SCAN+rVV10, touch or overlap only slightly, and that functional can close a real gap."]}, "run_times": {"this_property": ["r²SCAN+rVV10 relaxation in a fixed cell, 6 runs (24 atoms, 180 k-points, spin-polarised): from 81 s (1 step) to 3.6 min (5 steps) on 16 vCPUs (AMD EPYC), summing to 14 min."]}}